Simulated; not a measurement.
{"formula": "Mg2IrGa", "space_group": "P6_3/mmc", "property": "plasma frequency and Fermi velocity", "method": {"name": "r²SCAN", "program": "The DFT code and BoltzTraP2 26.3.1", "known_error": "In our tests on 28 metals, its plasma frequencies missed the measured ones by 13% in the median and were mostly too high, most of all in the magnets Fe and FeSn, at 1.7 and 2.6 times the measured."}, "notes": ["BoltzTraP2 interpolated the bands from 288 irreducible k-points. The sums over the Fermi surface are at 300 K, without spin–orbit coupling. The plasma frequency is Drude's, unscreened. All electrons are taken to have one mean free path λ, which isn't calculated. Correlations that make electrons heavier are left out."], "structure": {"cell": {"a": 4.336, "c": 8.536}, "sites": [["Mg", "4f", "1/3", "2/3", 0.5823], ["Ir", "2c", "1/3", "2/3", 0.25], ["Ga", "2b", 0, 0, 0.25]], "relaxed_in": "r²SCAN", "starting_structure": "a calculated one from the Alexandria database"}, "values": {"plasma_frequency_eV": 5.18, "rms_fermi_velocity_1e5_m_per_s": 5.93, "resistivity_times_mean_free_path_1e-16_ohm_m2": 12.1, "lowest_plasma_frequency_eV": 3.96, "highest_plasma_frequency_eV": 5.69, "resistivity_times_mean_free_path_along_best_axis_1e-16_ohm_m2": 11.1, "resistivity_times_mean_free_path_along_worst_axis_1e-16_ohm_m2": 14.4}, "ground_state": {"method": "r²SCAN", "program": "dft", "energy_above_hull_meV_per_atom": 0, "magnetic_order": "none"}, "notes_on_the_results": {"notes": ["The plasma frequency is 5.69 eV in the ab plane and 3.96 along c, with a root mean square of 5.18. On their own k-mesh, these sums have 0.51 states per eV and atom at the Fermi level.", "The resistivity times λ is 11.1 × 10⁻¹⁶ Ω m² in the ab plane and 14.4 along c, with a harmonic mean of 12.1."]}, "run_times": {"this_property": ["r²SCAN single point with band energies, 2 runs (8 atoms, 405 k-points): 13 s (bands at 64 k-points) and 19 s (bands at 135 k-points) on 4 vCPUs (AMD EPYC).", "r²SCAN single point with band energies, 3 runs (8 atoms, 405 k-points): from 9 s (bands at 288 k-points) to 11 s (bands at 320 k-points) on 16 vCPUs (AMD EPYC), summing to 31 s.", "BoltzTraP2, band interpolation and Boltzmann transport, 3 runs (8 atoms, 5 bands): from 9 s (64 irreducible k-points) to 15 s (288 irreducible k-points) on 4 vCPUs (AMD EPYC), summing to 35 s.", "Together these used 13 vCPU-minutes."]}}